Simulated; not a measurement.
{"what": "the O 1s XPS line, atom by atom", "series": ["the O 1s line in this stack, by the atom's bonds and depth, with typical atoms of the commonest and the most unlike bondings", "the O 1s line of a film, from that of the amorphous SiO₂ beside it, by the film", "the O 1s line of O in each bonding at an interface, from that of the amorphous SiO₂ there, by the stack"], "stack": "Al-doped HfO₂/SiO₂ on Si(001)", "model": "The clean cell has 290 atoms and is 10.9 × 10.9 Å in the plane. It repeats 16 Å of Si, 6 Å of amorphous SiO₂, 11 Å of amorphous HfO₂ and 5 Å of amorphous SiO₂, with no vacuum. The cell is a periodic stack of 16 Å of Si(001), at its own r²SCAN lattice in the plane, and 11 Å of amorphous HfO₂, of about 9.2 g/cm³, with 6 Å of amorphous SiO₂ between them on each side. Two Al atoms (1.7×10¹⁴ cm⁻²) lie at each interface of the SiO₂ with the HfO₂, as a dipole layer. The channel's two faces have 24 Si–O and 4 Si–H bonds, and 2 Si–Si between their own atoms. The film has just enough oxygen to close every shell. The learned potentials NEP89 and PET-MAD melted the film and cooled it over about 160 ps, with restraints that kept the faces' chosen bonds, the layers and a small dipole, and kept it from crystallising. It was chosen from several such quenches for a clean gap and a weak field in the channel, in r²SCAN. r²SCAN made and undid 24 defects in it, to let it settle, and relaxed its atoms and its period. A real interface has many local structures, and this is only one model.", "method": "XPS binding energies by ΔSCF in VASP 6.6.1, with plane waves to 420 eV and PAW potentials, in the screened hybrid HSE06, the meta-GGA r²SCAN and the GGA PBEsol, each self-consistent. A binding energy is the total energy with one core electron taken from one atom, less the ground state's, with the atoms held. The valence electrons relax about the hole. The hole is spherical and has no spin, and the other core electrons are frozen, so there are no multiplets, spin–orbit splittings, satellites or widths. The structures were relaxed beforehand in our DFT code's HSE06. The runs have the one k-point (¼, ¼, ¼). The electron leaves the cell, and the hole's periodic images are removed by this study's own solution of Komsa and Pasquarello's model, with the layers' calculated optical permittivities. That leaves a lone hole at its nearest interface, with the thick layer on each side going on for ever, and with any layer of under 8.5 Å between them as it is. No layer has free carriers. The PAW files are Al_GW, H, Hf_sv_GW, O and Si_GW. VASP's warning from BRMIX comes once, as a charged cell's run starts from neutral atoms' densities, and is harmless there. Where mixing didn't settle, a run went on by direct minimisation, and any error from FEXCP is that first try's.", "known_errors": "Against measurements, this study's HSE06 values (r²SCAN's at metals) were off on average by 0.32 eV (28.4%) in 55 shifts of atoms at interfaces or defects (with the right sign in 50 of the 51 of 0.3 eV or more), 0.33 eV (12.1%) in 16 shifts between layers (with the right sign in 16 of the 16 of 0.3 eV or more) and 0.42 eV (42% of a typical shift of 1 eV) in 38 lines counted from another element's or from a metal's Fermi level. Our marks are 25% with nine right signs in ten for each of the first two groups, and 0.5 eV for the third. By those, the first misses. Without GeO₂'s values, whose miss led us to change Ge's PAW file, the first group was 0.29 eV (26.6%) off, and the first misses. 49 more measured values have no calculated one. A measured peak's assignment to a bonding is itself often inferred, and some were measured on another shell, as Ga's and Ge's 3d. Of the shifts in the first two groups, O's 12 were 0.50 eV (32.1%) off. As a test of the frozen core, HSE06's shifts between gas molecules were set against all-electron ΔSCF in PySCF: O 1s was, on average over 15 shifts, 0.02 eV (1%) off. In r²SCAN, a cell of twice the area moved six shifts in three clean stacks by up to 0.04 eV (4% of a shift of 1 eV), and a 4 × 4 mesh of k-points by up to 0.01. A shift between two layers includes this model's interface dipole. Its error can only be judged from the band offsets, which have the functional's own error too.", "notes": ["A hole and its periodic images can pull an empty level under the filled ones, and the lowest state then has electrons in that level, which sudden photoemission need not put there. Where that happened or was likely, or the run didn't settle, the value is instead that of the state which direct minimisation reaches from the ground state's orbitals, with no empty bands, of which VASP warns. That is so in r²SCAN and PBEsol for O247, O225, O262, O210, O234 and O256, and in PBEsol for O161, O255 and O280."], "conventions": "A shift is positive where the binding energy is higher, and counts from a layer's mean line in the clean stack: O 1s from that of the amorphous SiO₂ between interfaces 1 and 2. A mean line is that of the layer's regular inner atoms, with their mean initial state and the mean screening of up to three of them. A shift's initial-state part is that of the core's Kohn–Sham level in the ground state, and its final-state part is the rest, which comes from how the hole is screened. Each binding energy is calculated as a difference from the same line in a gas, and put on an absolute scale by the measured O 1s at 539.9 eV in H₂O (as given in Huang, J. Chem. Theory Comput., 20, 7990, 2024). A shift uses no measured value. The valence edge of Si is its bulk's, at the layer's middle in the clean stack, in each functional's own bands, and a crystal's includes spin–orbit coupling. Its distance from this cell's last filled level is our DFT code's, with r²SCAN's for PBEsol. A measurement from the Fermi level is higher by that level's height over the edge. An IAO charge is an atom's charge in our DFT code's intrinsic atomic orbitals, in HSE06, without the hole. Atoms keep their numbers in the clean stack. A depth counts from the plane that divides two layers, which an interface's own atoms can lie on either side of. Interface 1 is the upper (001) face of Si under SiO₂. Interface 2 is the first interface of SiO₂ with HfO₂. Interface 3 is the second interface of SiO₂ with HfO₂. Interface 4 is the lower (001) face of Si under SiO₂.", "mean_lines": [{"line": "O 1s", "layer": "amorphous SiO₂ between interfaces 1 and 2", "inner_atoms": 15, "of_which_a_hole_counts_in_the_mean": 3, "shift_eV": "the zero", "O 1s binding energy from the valence edge of Si, eV": {"HSE06": 531.89, "r²SCAN": 532.21, "PBEsol": 532.38}, "standard_deviation_of_their_initial_state_shifts_in_PBEsol_eV": 0.19, "slope_of_the_layer's_initial_state_shifts_along_z_in_PBEsol_eV_per_nm": 0.28, "part of the line that is screening by the other layers, in the continuum model, eV": -0.5}, {"line": "O 1s", "layer": "amorphous HfO₂", "inner_atoms": 29, "of_which_a_hole_counts_in_the_mean": 3, "shift_eV": {"HSE06": -0.98, "r²SCAN": -1.03, "PBEsol": -0.97}, "O 1s binding energy from the valence edge of Si, eV": {"HSE06": 530.91, "r²SCAN": 531.18, "PBEsol": 531.4}, "standard_deviation_of_their_initial_state_shifts_in_PBEsol_eV": 0.23, "slope_of_the_layer's_initial_state_shifts_along_z_in_PBEsol_eV_per_nm": 0.3, "part of the line that is screening by the other layers, in the continuum model, eV": 0.01}, {"line": "O 1s", "layer": "amorphous SiO₂ between interfaces 3 and 4", "inner_atoms": 17, "of_which_a_hole_counts_in_the_mean": 3, "shift_eV": {"HSE06": 0.17, "r²SCAN": 0.14, "PBEsol": 0.11}, "O 1s binding energy from the valence edge of Si, eV": {"HSE06": 532.05, "r²SCAN": 532.35, "PBEsol": 532.49}, "standard_deviation_of_their_initial_state_shifts_in_PBEsol_eV": 0.29, "slope_of_the_layer's_initial_state_shifts_along_z_in_PBEsol_eV_per_nm": -0.41, "part of the line that is screening by the other layers, in the continuum model, eV": -0.64}], "atoms_with_a_hole": [{"atom": "O97", "place": "at interface 1", "bonds_angstrom": {"Si89": 1.629, "Si90": 1.642}, "bond_angles_degrees": [146], "iao_charge": -0.9, "O 1s shift, eV": {"HSE06": -1.12, "r²SCAN": -1.09, "PBEsol": -1.08}, "parts_of_PBEsol's_shift_eV": {"initial_state": 0.0, "final_state": -1.08}}, {"atom": "O253", "place": "2.9 Å into the amorphous SiO₂ from interface 1", "bonds_angstrom": {"Si236": 1.61, "Si145": 1.618}, "bond_angles_degrees": [132], "iao_charge": -0.94, "O 1s shift, eV": {"HSE06": -0.06, "r²SCAN": -0.05, "PBEsol": -0.07}, "parts_of_PBEsol's_shift_eV": {"initial_state": -0.01, "final_state": -0.06}}, {"atom": "O289", "place": "3.0 Å into the amorphous SiO₂ from interface 1", "bonds_angstrom": {"Si189": 1.606, "Si266": 1.612}, "bond_angles_degrees": [141], "iao_charge": -0.93, "O 1s shift, eV": {"HSE06": -0.11, "r²SCAN": -0.11, "PBEsol": -0.1}, "parts_of_PBEsol's_shift_eV": {"initial_state": -0.16, "final_state": 0.06}}, {"atom": "O167", "place": "2.5 Å into the amorphous SiO₂ from interface 2", "bonds_angstrom": {"Si211": 1.62, "Si236": 1.629}, "bond_angles_degrees": [125], "iao_charge": -0.92, "O 1s shift, eV": {"HSE06": 0.3, "r²SCAN": 0.29, "PBEsol": 0.27}, "parts_of_PBEsol's_shift_eV": {"initial_state": 0.27, "final_state": 0.0}}, {"atom": "O286", "place": "2.4 Å into the amorphous SiO₂ from interface 2", "bonds_angstrom": {"Si125": 1.605, "Hf192": 1.987}, "bond_angles_degrees": [129], "iao_charge": -0.87, "O 1s shift, eV": {"HSE06": -1.31, "r²SCAN": -1.33, "PBEsol": -1.26}, "parts_of_PBEsol's_shift_eV": {"initial_state": -0.69, "final_state": -0.57}}, {"atom": "O210", "place": "1.5 Å into the amorphous SiO₂ from interface 2", "bonds_angstrom": {"Si145": 1.613, "Hf173": 1.93}, "bond_angles_degrees": [156], "iao_charge": -0.82, "O 1s shift, eV": {"HSE06": -0.68, "r²SCAN": -0.68, "PBEsol": -0.66}, "parts_of_PBEsol's_shift_eV": {"initial_state": 0.02, "final_state": -0.68}}, {"atom": "O237", "place": "0.8 Å into the amorphous SiO₂ from interface 2", "bonds_angstrom": {"Si266": 1.614, "Al239": 1.702}, "bond_angles_degrees": [147], "iao_charge": -0.94, "O 1s shift, eV": {"HSE06": -0.48, "r²SCAN": -0.48, "PBEsol": -0.49}, "parts_of_PBEsol's_shift_eV": {"initial_state": -0.3, "final_state": -0.19}}, {"atom": "O139", "place": "0.7 Å into the amorphous HfO₂ from interface 2", "bonds_angstrom": {"Si162": 1.597, "Al198": 1.798}, "bond_angles_degrees": [141], "iao_charge": -0.94, "O 1s shift, eV": {"HSE06": -0.52, "r²SCAN": -0.54, "PBEsol": -0.55}, "parts_of_PBEsol's_shift_eV": {"initial_state": -0.11, "final_state": -0.44}}, {"atom": "O161", "place": "1.4 Å into the amorphous HfO₂ from interface 2", "bonds_angstrom": {"Si162": 1.643, "Hf200": 2.068, "Hf261": 2.305}, "bond_angles_degrees": [102, 113, 142], "iao_charge": -0.86, "O 1s shift, eV": {"HSE06": -0.14, "r²SCAN": -0.21, "PBEsol": -0.22}, "parts_of_PBEsol's_shift_eV": {"initial_state": 0.54, "final_state": -0.76}}, {"atom": "O262", "place": "4.0 Å into the amorphous HfO₂ from interface 2", "bonds_angstrom": {"Hf270": 1.884, "Hf123": 1.982}, "bond_angles_degrees": [136], "iao_charge": -0.69, "O 1s shift, eV": {"HSE06": -1.4, "r²SCAN": -1.41, "PBEsol": -1.34}, "parts_of_PBEsol's_shift_eV": {"initial_state": 0.01, "final_state": -1.35}}, {"atom": "O225", "place": "4.6 Å into the amorphous HfO₂ from interface 2", "bonds_angstrom": {"Hf151": 2.014, "Hf133": 2.114, "Hf238": 2.164}, "bond_angles_degrees": [102, 105, 120], "iao_charge": -0.76, "O 1s shift, eV": {"HSE06": -0.99, "r²SCAN": -1.04, "PBEsol": -0.99}, "parts_of_PBEsol's_shift_eV": {"initial_state": 0.41, "final_state": -1.4}}, {"atom": "O247", "place": "4.8 Å into the amorphous HfO₂ from interface 2", "bonds_angstrom": {"Hf218": 2.078, "Hf204": 2.141, "Hf238": 2.268, "Hf151": 2.423}, "iao_charge": -0.8, "O 1s shift, eV": {"HSE06": -0.77, "r²SCAN": -0.84, "PBEsol": -0.79}, "parts_of_PBEsol's_shift_eV": {"initial_state": 0.61, "final_state": -1.4}}, {"atom": "O234", "place": "2.5 Å into the amorphous HfO₂ from interface 3", "bonds_angstrom": {"Al166": 1.799, "Hf229": 2.103, "Hf223": 2.13}, "bond_angles_degrees": [103, 124, 132], "iao_charge": -0.84, "O 1s shift, eV": {"HSE06": -0.15, "r²SCAN": -0.19, "PBEsol": -0.2}, "parts_of_PBEsol's_shift_eV": {"initial_state": 0.83, "final_state": -1.03}}, {"atom": "O255", "place": "1.0 Å into the amorphous HfO₂ from interface 3", "bonds_angstrom": {"Hf206": 2.002, "Hf135": 2.073, "Hf260": 2.083}, "bond_angles_degrees": [111, 112, 136], "iao_charge": -0.74, "O 1s shift, eV": {"HSE06": -1.02, "r²SCAN": -1.1, "PBEsol": -1.02}, "parts_of_PBEsol's_shift_eV": {"initial_state": 0.19, "final_state": -1.21}}, {"atom": "O280", "place": "1.0 Å into the amorphous HfO₂ from interface 3", "bonds_angstrom": {"Si227": 1.59, "Hf214": 1.954}, "bond_angles_degrees": [122], "iao_charge": -0.83, "O 1s shift, eV": {"HSE06": -0.58, "r²SCAN": -0.62, "PBEsol": -0.63}, "parts_of_PBEsol's_shift_eV": {"initial_state": 0.08, "final_state": -0.71}}, {"atom": "O256", "place": "0.8 Å into the amorphous HfO₂ from interface 3", "bonds_angstrom": {"Al249": 1.814, "Hf220": 1.987, "Hf260": 2.161}, "bond_angles_degrees": [102, 116, 139], "iao_charge": -0.79, "O 1s shift, eV": {"HSE06": -0.75, "r²SCAN": -0.81, "PBEsol": -0.75}, "parts_of_PBEsol's_shift_eV": {"initial_state": 0.26, "final_state": -1.01}}, {"atom": "O275", "place": "0.2 Å into the amorphous HfO₂ from interface 3", "bonds_angstrom": {"Si274": 1.628, "Al166": 1.816, "Hf223": 2.226}, "bond_angles_degrees": [99, 111, 134], "iao_charge": -0.91, "O 1s shift, eV": {"HSE06": 0.54, "r²SCAN": 0.47, "PBEsol": 0.42}, "parts_of_PBEsol's_shift_eV": {"initial_state": 0.79, "final_state": -0.37}}, {"atom": "O127", "place": "0.6 Å into the amorphous SiO₂ from interface 3", "bonds_angstrom": {"Si233": 1.633, "Hf135": 2.203, "Hf260": 2.24}, "bond_angles_degrees": [101, 115, 132], "iao_charge": -0.85, "O 1s shift, eV": {"HSE06": -0.28, "r²SCAN": -0.34, "PBEsol": -0.31}, "parts_of_PBEsol's_shift_eV": {"initial_state": 0.43, "final_state": -0.74}}, {"atom": "O244", "place": "0.8 Å into the amorphous SiO₂ from interface 3", "bonds_angstrom": {"Si274": 1.655, "Si183": 1.676, "Hf220": 2.741}, "bond_angles_degrees": [104, 123, 127], "iao_charge": -0.91, "O 1s shift, eV": {"HSE06": 0.88, "r²SCAN": 0.83, "PBEsol": 0.75}, "parts_of_PBEsol's_shift_eV": {"initial_state": 1.03, "final_state": -0.28}}, {"atom": "O219", "place": "2.4 Å into the amorphous SiO₂ from interface 3", "bonds_angstrom": {"Si157": 1.631, "Si144": 1.635}, "bond_angles_degrees": [119], "iao_charge": -0.91, "O 1s shift, eV": {"HSE06": 0.24, "r²SCAN": 0.21, "PBEsol": 0.17}, "parts_of_PBEsol's_shift_eV": {"initial_state": 0.25, "final_state": -0.08}}, {"atom": "O288", "place": "2.1 Å into the amorphous SiO₂ from interface 4", "bonds_angstrom": {"Si144": 1.624, "Si136": 1.636}, "bond_angles_degrees": [157], "iao_charge": -0.92, "O 1s shift, eV": {"HSE06": 0.11, "r²SCAN": 0.12, "PBEsol": 0.06}, "parts_of_PBEsol's_shift_eV": {"initial_state": 0.34, "final_state": -0.28}}, {"atom": "O118", "place": "1.3 Å into the amorphous SiO₂ from interface 4", "bonds_angstrom": {"Si242": 1.603, "Si8": 1.656}, "bond_angles_degrees": [165], "iao_charge": -0.89, "O 1s shift, eV": {"HSE06": 0.17, "r²SCAN": 0.16, "PBEsol": 0.12}, "parts_of_PBEsol's_shift_eV": {"initial_state": 0.67, "final_state": -0.55}}], "agreement_of_the_functionals_on_those_shifts": {"margin": 0.1, "all methods": {"on_each_atom's_sign": {"agree": 19, "disagree": 0, "too_close_to_tell": 3}, "on_each_pair's_order": {"agree": 209, "disagree": 0, "too_close_to_tell": 22}}, "r²SCAN against HSE06": {"on_each_atom's_sign": {"agree": 21, "disagree": 0, "too_close_to_tell": 1}, "on_each_pair's_order": {"agree": 210, "disagree": 0, "too_close_to_tell": 21}, "mean_difference": -0.0291, "mean_absolute_difference_as_percent_of_the_mean_size": 5.9, "mean_absolute_difference_in_changes_between_atoms_as_percent_of_their_mean_size": 5.2}, "PBEsol against HSE06": {"on_each_atom's_sign": {"agree": 19, "disagree": 0, "too_close_to_tell": 3}, "on_each_pair's_order": {"agree": 210, "disagree": 0, "too_close_to_tell": 21}, "mean_difference": -0.025, "mean_absolute_difference_as_percent_of_the_mean_size": 7.2, "mean_absolute_difference_in_changes_between_atoms_as_percent_of_their_mean_size": 7.8}}, "PBEsol's initial-state shifts of all the O atoms, with no hole": [{"layer": "amorphous SiO₂ between interfaces 1 and 2", "bonded_to": "one Al and one Si", "atoms": 1, "mean_eV": -0.3}, {"layer": "amorphous SiO₂ between interfaces 1 and 2", "bonded_to": "one Hf and one Si", "atoms": 5, "mean_eV": -0.14, "range_eV": [-0.69, 0.24]}, {"layer": "amorphous SiO₂ between interfaces 1 and 2", "bonded_to": "two Si", "atoms": 25, "mean_eV": 0.07, "range_eV": [-0.34, 0.73]}, {"layer": "amorphous HfO₂", "bonded_to": "two Hf and one Al", "atoms": 6, "mean_eV": 0.43, "range_eV": [0.19, 0.83]}, {"layer": "amorphous HfO₂", "bonded_to": "three Hf and one Al", "atoms": 3, "mean_eV": 0.41, "range_eV": [0.29, 0.53]}, {"layer": "amorphous HfO₂", "bonded_to": "two Hf, one Al and one Si", "atoms": 1, "mean_eV": 1.52}, {"layer": "amorphous HfO₂", "bonded_to": "one Al, one Hf and one Si", "atoms": 5, "mean_eV": 0.77, "range_eV": [0.35, 0.99]}, {"layer": "amorphous HfO₂", "bonded_to": "one Al and one Si", "atoms": 2, "mean_eV": -0.03, "range_eV": [-0.11, 0.05]}, {"layer": "amorphous HfO₂", "bonded_to": "two Hf", "atoms": 4, "mean_eV": -0.05, "range_eV": [-0.12, 0.01]}, {"layer": "amorphous HfO₂", "bonded_to": "three Hf", "atoms": 31, "mean_eV": 0.38, "range_eV": [0.0, 0.78]}, {"layer": "amorphous HfO₂", "bonded_to": "four Hf", "atoms": 8, "mean_eV": 0.56, "range_eV": [0.25, 0.68]}, {"layer": "amorphous HfO₂", "bonded_to": "two Hf and one Si", "atoms": 5, "mean_eV": 0.75, "range_eV": [0.54, 0.96]}, {"layer": "amorphous HfO₂", "bonded_to": "one Hf and one Si", "atoms": 3, "mean_eV": 0.07, "range_eV": [-0.25, 0.39]}, {"layer": "amorphous SiO₂ between interfaces 3 and 4", "bonded_to": "two Hf and one Si", "atoms": 2, "mean_eV": 0.31, "range_eV": [0.19, 0.43]}, {"layer": "amorphous SiO₂ between interfaces 3 and 4", "bonded_to": "one Hf and one Si", "atoms": 4, "mean_eV": -0.27, "range_eV": [-0.41, -0.13]}, {"layer": "amorphous SiO₂ between interfaces 3 and 4", "bonded_to": "two Si and one Hf", "atoms": 1, "mean_eV": 1.03}, {"layer": "amorphous SiO₂ between interfaces 3 and 4", "bonded_to": "two Si", "atoms": 24, "mean_eV": 0.39, "range_eV": [0.07, 1.02]}], "median minutes for one hole on 32 CPUs, with each functional starting from the last one's orbitals": {"PBEsol": 5.9, "r²SCAN": 7.7, "HSE06": 49.4}, "run_times": ["single points of the ground state in VASP, in PBEsol, then r²SCAN, then HSE06 (290 atoms): 4,934 s on 32 vCPUs (AMD EPYC).", "single points with a core hole in VASP, in PBEsol, then r²SCAN, then HSE06, 22 runs (290 atoms): 3,100 to 10,588 s each on 32 vCPUs (AMD EPYC, Intel Xeon).", "single points with a core hole and no empty bands in VASP, from PBEsol's ground state, in PBEsol, then r²SCAN, 6 runs (290 atoms): 852 to 1,631 s each on 32 vCPUs (AMD EPYC, Intel Xeon).", "single points with a core hole and no empty bands in VASP, from PBEsol's ground state, in PBEsol, 3 runs (290 atoms): 554 to 807 s each on 32 vCPUs (AMD EPYC)."]}